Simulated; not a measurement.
{"formula": "Rb2HfSb2O6", "space_group": "C2/m", "property": "relaxed structure and formation energy", "method": {"name": "r²SCAN+rVV10", "program": "dft"}, "notes": ["The values with spin–orbit coupling rest on a further run, with no atom moved. All the others leave it out.", "The hull is built from a list of measured and predicted phases of these elements, in the same method. Most of those were relaxed by a learned potential and then loosely by DFT, which in a few left the potential's cell as it was.", "In our tests the cohesive energies of 22 transition metals missed by 0.4 eV per atom on average, and a compound carries its elements' errors in proportion.", "A label such as O1 counts that element's sites, in the structure's order.", "The formation energy is relative to bcc Rb, hcp Hf, rhombohedral Sb and O₂ molecules.", "Our list of phases has no other structure of this formula, so none was compared.", "The gap in r²SCAN+rVV10 is typically 20 to 30% too narrow, by our tests."], "structure": {"cell": {"a": 10.213, "b": 5.893, "c": 7.338, "beta": 92.51}, "sites": [["Rb", "4i", 0.3274, 0, 0.8206], ["Hf", "2a", 0, 0, 0], ["Sb", "4i", 0.3425, 0, 0.2921], ["O", "4i", 0.1747, 0, 0.1579], ["O", "8j", 0.0792, 0.2541, 0.8405]], "relaxed_in": "r²SCAN+rVV10", "before_relaxation": {"source": "a calculated one from the Alexandria database", "space_group": "C2/m", "cell": {"a": 10.378, "b": 5.986, "c": 7.635, "beta": 96.6}, "sites": [["Rb", "4i", 0.3176, 0, 0.8169], ["Hf", "2a", 0, 0, 0], ["Sb", "4i", 0.357, 0, 0.2815], ["O", "4i", 0.1813, 0, 0.1529], ["O", "8j", 0.0702, 0.2522, 0.8448]]}}, "values": {"formation_energy_eV_per_atom": -2.214, "energy_above_hull_meV_per_atom": 60, "cohesive_energy_eV_per_atom": 5.03, "band_gap_eV": 3.31, "gap_is_direct": false, "least_direct_gap_eV": 3.83, "density_g_per_cm3": 5.19, "volume_Å3_per_atom": 20.05, "magnetic_order": "none", "formation_energy_with_spin_orbit_eV_per_atom": -2.207, "band_gap_with_spin_orbit_eV": 3.3, "least_direct_gap_with_spin_orbit_eV": 3.76, "dimensions_of_bonding": 3, "is_polar": false, "nearest_neighbours_Å": {"Sb–O": 1.94, "Hf–O": 2.08, "Rb–O": 2.95}, "neighbours": {"Rb": "9 O (6 at 2.95, 1 at 2.98 and 2 at 3.00 Å)", "Hf": "6 O (2 at 2.08 and 4 at 2.09 Å) [HfO₆ octahedron]", "Sb": "3 O at 1.94 Å [SbO₃ trigonal pyramid]", "O1": "1 Sb at 1.94 Å, 1 Hf at 2.08 Å (Sb–O–Hf 177°) and 3 Rb (2 at 2.95 and 1 at 2.98 Å)", "O2": "1 Sb at 1.94 Å, 1 Hf at 2.09 Å (Sb–O–Hf 176°) and 3 Rb (2 at 2.95 and 1 at 3.00 Å)"}, "shortest_distances_of_other_pairs_Å": {"Rb–Sb": 3.46, "Rb–Hf": 3.65}, "lowest_mixture_of_other_formulas": [{"formula": "RbSbO2", "space_group": "C2/c", "share_of_atoms": 0.727, "formation_energy_eV_per_atom": -1.677, "structure_is_from": "the Materials Project"}, {"formula": "HfO2", "space_group": "P2_1/c", "share_of_atoms": 0.273, "formation_energy_eV_per_atom": -3.864, "structure_is_from": "the Materials Project"}], "energy_above_that_mixture_meV_per_atom": 60}, "notes_on_the_results": {"notes": ["DFT reaches this structure both by itself and after a learned potential has taken the relaxation's first steps. No distortion of lower symmetry was looked for, except any that an order of spins or orbitals brings, so the crystal may be unstable against one.", "Through its 6 O, Hf shares corners with 6 Sb. Through its 3 O, Sb shares corners with 3 Hf. That count leaves out Rb.", "The strongest bonds, judged by their lengths, form a three-dimensional network only if contacts that aren't among the listed neighbours are counted too, of which the shortest is Rb–Sb at 3.89 Å.", "No moments survive from a start with parallel spins.", "The band gap is indirect, from Γ to a point near k = (0, 0.61, 0). The least direct gap lies at Γ. Here k is in the reciprocal axes of the conventional cell."], "on_the_method": {"known_error": "On compounds with a large volume per atom in our tests, it missed measured formation enthalpies by 0.06 eV per atom and volumes by 1.7% on average. Its competing phases and elements may have used any of our builds. Put on one zero, their energies agreed within 0.13 meV per atom in nine of ten, but about one magnetic run in fifty ended in another state."}}, "run_times": {"relaxation_and_ground_state": ["The learned potential PET-MAD, first guess at the structure, which DFT may not use (11 atoms): 22 s on 4 vCPUs (Intel Xeon).", "r²SCAN+rVV10 single point, 3 runs (11 atoms): from 15 s (36 k-points) to 31 s (48 k-points, spin-polarised) on 4 vCPUs (Intel Xeon), summing to 75 s.", "r²SCAN+rVV10 single point (11 atoms, 180 k-points): 10 s on 16 vCPUs (Intel Xeon).", "r²SCAN+rVV10 relaxation, 2 runs (11 atoms): 5 s (36 k-points, 2 steps) and 16 s (48 k-points, 6 steps) on 16 vCPUs (Intel Xeon).", "r²SCAN+rVV10 relaxation (11 atoms, 30 k-points, 5 steps): 19 s on 4 vCPUs (Intel Xeon).", "r²SCAN+rVV10 single point with band energies (11 atoms, 48 k-points, bands at 91 k-points): 11 s on 16 vCPUs (Intel Xeon).", "r²SCAN+rVV10 single point with band energies, 2 runs (11 atoms, 48 k-points): 19 s (bands at 17 k-points) and 21 s (bands at 32 k-points) on 4 vCPUs (Intel Xeon).", "r²SCAN+rVV10+SOC single point with band energies (11 atoms, 36 k-points, bands at 12 k-points): 11 s on 16 vCPUs (Intel Xeon).", "Together these used 25 vCPU-minutes."]}}